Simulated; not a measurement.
{"formula": "Ca2CuScO3Se", "space_group": "P4/nmm", "property": "band gap", "method": {"name": "HSE06, without phonons or spin–orbit coupling, but for the values that name the coupling", "program": "dft", "known_error": "In our tests on 80 compounds of Cu or Ag, HSE06 missed the measured gap by 0.35 eV on average, and was usually too narrow."}, "structure": {"origin_choice": 2, "cell": {"a": 3.996, "c": 15.088}, "sites": [["Ca", "2c", 0.25, 0.25, 0.1944], ["Ca", "2c", 0.25, 0.25, 0.4166], ["Cu", "2a", 0.75, 0.25, 0], ["Sc", "2c", 0.25, 0.25, 0.6918], ["O", "2c", 0.25, 0.25, 0.5609], ["O", "4f", 0.75, 0.25, 0.2868], ["Se", "2c", 0.25, 0.25, 0.9002]], "relaxed_in": "r²SCAN", "starting_structure": "a calculated one from the Open Quantum Materials Database"}, "values": {"band_gap_eV": 2.6, "gap_type": "direct", "valence_top_at": "Γ", "conduction_bottom_at": "Γ", "least_direct_gap_eV": 2.6, "band_gap_with_spin_orbit_eV": 2.56}, "ground_state": {"method": "r²SCAN", "program": "dft", "energy_above_hull_meV_per_atom": 87, "band_gap_eV": 1.88, "magnetic_order": "none"}, "notes_on_the_results": {"notes": ["The gap with spin–orbit coupling is HSE06's, less the 0.04 eV that the coupling takes from the gap in r²SCAN on this structure."]}, "run_times": {"this_property": ["HSE06 single point with band energies (16 atoms, 36 k-points, bands at 2 k-points): 24 s on 16 vCPUs (AMD EPYC).", "r²SCAN+SOC single point with band energies (16 atoms, 36 k-points, with a search for the band edges over many further k-points): 22 s on 16 vCPUs (AMD EPYC).", "Together these used 12 vCPU-minutes.", "Of these, the runs added for a study of the band edges with spin–orbit coupling (methods run: r²SCAN+SOC) used 5.9 vCPU-minutes.", "A calculation may also rest on runs that weren't added for it."]}}